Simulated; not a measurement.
{"formula": "BiF5", "space_group": "I4/m", "property": "band gap", "method": {"name": "HSE06, without phonons or spin–orbit coupling, but for the values that name the coupling", "program": "dft", "known_error": "In our tests on ten ionic halides to which it gave 4 to 6 eV, HSE06 was 1.1 to 2.6 eV narrower than the measured band gap."}, "notes": ["The change that spin–orbit coupling makes to the gap is from HSE06 made self-consistent with it.", "Coordinates of k are in the reciprocal axes of the conventional cell."], "caution": "The crystal's structure or ground state is in some doubt; see the notes after the results.", "values": {"band_gap_eV": 4.11, "gap_type": "indirect", "valence_top_at": "zone-boundary point k = (0.5, 0.5, 0)", "conduction_bottom_at": "Γ", "least_direct_gap_eV": 4.44, "least_direct_gap_at": "Γ", "band_gap_with_spin_orbit_eV": 4.15, "least_direct_gap_with_spin_orbit_eV": 4.46}, "structure": {"cell": {"a": 6.29, "c": 4.26}, "sites": [["Bi", "2a", 0, 0, 0], ["F", "2b", 0, 0, 0.5], ["F", "8h", 0.1019, 0.2954, 0]], "relaxed_in": "r²SCAN+rVV10", "starting_structure": "a measured one from the Crystallography Open Database"}, "ground_state": {"method": "r²SCAN+rVV10", "program": "dft", "energy_above_hull_meV_per_atom": 0, "band_gap_eV": 2.74, "band_gap_with_spin_orbit_eV": 2.78, "magnetic_order": "none"}, "notes_on_the_results": {"notes": ["The remaining notes are on the crystal's structure and ground state.", "Its volume ends 8% smaller than in the measured structure from which it began. The calculation leaves out thermal and zero-point expansion.", "Learned potentials relaxed some other structures of this formula and put them higher, and DFT didn't calculate them, so one may still be lower."]}, "run_times": {"this_property": ["HSE06 single point with band energies, 2 runs (6 atoms): 8 s (45 k-points, bands at 2 k-points) and 18 s (6×6×6 k-mesh, bands at 1 k-point) on 16 vCPUs (AMD EPYC).", "HSE06+SOC single point with band energies (6 atoms, 45 k-points, bands at 2 k-points): 21 s on 16 vCPUs (AMD EPYC).", "Together these used 13 vCPU-minutes."]}}